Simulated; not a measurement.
{"property": "adsorption energy beyond DFT", "adsorbate": "MeOH", "adsorbate_name": "methanol", "adsorbate_formula": "CH4O", "surface": "bare Mo(110)", "series": ["Adsorption of water and the alcohols, ROH, on bare Mo(110), changing the group R", "Adsorption of MeOH on the close-packed faces of bare metals, changing the metal", "Adsorption of MeOH on the metals, nitrides and oxides that meet in selective deposition, changing the surface"], "definition": "The energy of the slab with one adsorbate, less those of the relaxed clean slab and the free adsorbate, so that a negative one means binding. It has no zero-point, thermal or spin–orbit term.", "slab": "The slab was cut from the bulk crystal, with 4 atomic layers. The lowest 2 are held at the bulk's places. Its cell has 64 Mo, and one adsorbate on one side, which is 0.89 per nm².", "structures": "A value beyond DFT is from single points on r²SCAN+rVV10's lattice and structures, and not at its own minimum. The structure with the adsorbate is the lowest found in which it stays whole, from poses that learned potentials proposed. Its O is bonded to 1 Mo of the surface.", "methods": {"RPA": "Exact exchange and the RPA's correlation on PBEsol's orbitals, with PAW, cutoffs of 570 eV for the orbitals and 200 eV for the response, and the DFT code's own corrections for that cutoff and for the mesh. It takes the whole slab, without spin, in a cell 24 Å high, with a shifted 2×2 mesh, and the free adsorbate in a box. The slab has Fermi–Dirac smearing of 0.1 eV.", "the functionals": "Plane-wave PAW DFT, with a dipole correction and Gaussian smearing of 0.2 eV, extrapolated to none. r²SCAN+rVV10 relaxed the slabs at a cutoff of 570 eV with a Γ-centred 3×3 mesh. rev-vdW-DF2, vdW-DF2 and RPBE each relaxed the lowest structure and its references again, with no search of its own (so a looser form may be lower in it) and with the slab scaled to its own lattice, at 510 eV (570 for vdW-DF2). The free adsorbate is in a box, at Γ with 0.01 eV of smearing. The DFT code's cutoffs are the middle of a smooth edge, and its single points have its search for lower electronic states. The slab's runs have no spin."}, "known_errors": {"beyond DFT": "This sort of face and adsorbate is unchecked against measurements. Against 16 measured energies of NH₃ and small organic molecules on Cu, Ag, Au and Pt, RPA erred by 0.12 eV (18%) on average, and missed our marks for changes between like cases; r²SCAN+rVV10 erred by 0.22 eV (31%) in the same cases. In tests of convergence alone, a finer mesh or a higher response cutoff moved the RPA by 0.01 eV (1%) on average.", "the functionals": "Against 16 measured energies of NH₃ and small organic molecules on Cu, Ag, Au and Pt, r²SCAN+rVV10 failed our check. It missed them by 0.22 eV on average (31% of their mean), always binding too strongly, and changes between like cases by 0.22 eV (42%). The other methods' errors in the energies were 11% in rev-vdW-DF2, 34% in vdW-DF2 and 55% in RPBE (4 cases). Against the RPA on its own structures, on Cu, Ru, Mo and TiN, r²SCAN+rVV10 bound molecules more strongly by 0.42 eV on average (44%, in 38 cases), and atoms and radicals by 0.45 eV (12%, in 17). rev-vdW-DF2 did so by 21% and 13%. In 70 random cases, two searches that were at least as thorough as this one differed by over 0.05 eV in five (by up to 1.2 eV, or about 50%), and in a sixth only one of them found a minimum with the molecule whole. So a lower structure is missed in a few per cent or more. In 25 cases, 1.3 to 2 times the area moved the energy by 0.02 eV on average (1%), and 0.19 at most. On ten metallic faces two more held layers moved CO's and O's energies by 0.06 eV on average (2%), and by 0.13 at most."}, "notes": ["In r²SCAN+rVV10 the search also met a lower product of a reaction, so the whole adsorbate is at best metastable."], "adsorption_energy_eV": {"RPA": -0.73, "r²SCAN+rVV10": -0.97, "rev-vdW-DF2": -0.84, "vdW-DF2": -0.67, "RPBE": -0.31}, "agreement": "All the methods agree on the sign.", "structure": {"about": "In Å, from the slab's nearest atom, with z along the outward normal.", "cell_ang": [[10.891, 0.0, 0.0], [-3.63, 10.268, 0.0], [0.0, 0.0, 24.0]], "adsorbate": ["C 0.07 -1.03 3.16", "O 0.08 0.08 2.24", "H 0.92 -1.69 2.98", "H 0.08 -0.65 4.18", "H -0.86 -1.57 2.97", "H 0.82 0.67 2.44"], "nearest_atoms_of_the_slab": ["Mo 0.00 0.00 0.00", "Mo 0.91 -2.58 -0.13", "Mo 2.75 0.01 -0.13", "Mo 1.84 2.58 -0.12", "Mo -1.82 -2.58 -0.12", "Mo -0.90 2.58 -0.12", "Mo -2.72 -0.01 -0.13", "Mo 3.64 -2.56 -0.11", "Mo -0.90 -5.14 -0.11", "Mo 1.82 -5.13 -0.11"]}, "run_times": ["the RPA on PBEsol's orbitals, in the DFT code (70 atoms): 226 s on one H200.", "the RPA on PBEsol's orbitals, in the DFT code (64 atoms): 235 s on one H100.", "the RPA on PBEsol's orbitals, for the free adsorbate, in the DFT code (6 atoms): 19 s on one H100."]}